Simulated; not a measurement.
{"formula": "Bi12SnO20", "space_group": "I23", "property": "piezoelectric response", "method": {"name": "r²SCAN, from the Berry phases and stresses of strained cells, the Born charges and the vibrations at Γ, at 0 K", "program": "dft", "known_error": "In our tests of r²SCAN on three crystals like wurtzite, d₃₃ was 2 to 20% from the measured one, and a soft crystal's coefficients, or those whose electrons' and atoms' parts largely cancel, can be much further off."}, "notes": ["The coefficients are the independent ones of one domain, in Voigt's notation, with x along a and y in the plane of a and b. e is for a held strain, and d for a free crystal.", "The values leave out spin–orbit coupling.", "The remaining notes are on the crystal's structure and ground state.", "With spin–orbit coupling a gap in r²SCAN is usually too narrow, so it needn't be nearer the real one than the gap without."], "caution": "The crystal's structure or ground state is in some doubt; see the notes after the results.", "structure": {"cell": {"a": 10.26}, "sites": [["Bi", "24f", 0.0153, 0.1767, 0.3198], ["Sn", "2a", 0, 0, 0], ["O", "8c", 0.1888, 0.1888, 0.1888], ["O", "8c", 0.3894, 0.3894, 0.3894], ["O", "24f", 0.0119, 0.3661, 0.7455]], "relaxed_in": "r²SCAN", "starting_structure": "a calculated one from the Materials Cloud three-dimensional crystals database, as copied in the data set Massive Atomic Diversity"}, "values": {"largest_longitudinal_e_C_per_m2": 1.12, "largest_longitudinal_d_pC_per_N": 21.3, "largest_shear_d_pC_per_N": 37.0, "size_of_hydrostatic_d_pC_per_N": 0.0, "largest_longitudinal_g_mV_m_per_N": 55.5, "largest_thickness_coupling_k2_percent": 3.6, "largest_shear_thickness_coupling_k2_percent": 9.3, "largest_clamped_film_e31f_C_per_m2": 1.3, "largest_harvesting_figure_GPa": 4.6, "e_C_per_m2": {"e14": 0.97}, "d_pC_per_N": {"d14": 37.0}, "elastic_constants_GPa": {"C11": 127, "C12": 27.3, "C44": 26.3}}, "ground_state": {"method": "r²SCAN", "program": "dft", "energy_above_hull_meV_per_atom": 16, "magnetic_order": "none"}, "notes_on_the_results": {"notes": ["The longitudinal e is largest in size along [111], at +1.12 C/m². Of that, +0.07 comes from the electrons with the atoms held, and +1.05 from the atoms' shifts.", "A plate's most nearly longitudinal thickness vibration has a coupling k² of up to 3.6%, with the plate's normal along [111]. Along it, the static permittivity with the cell held is 39.4, and the stiffness against stretching is 96 GPa. A shear thickness vibration's k² is up to 9.3%, with the normal along (x, y, z) = (0.71, 0.00, 0.71).", "In a film that its substrate holds in the plane, the transverse coefficient e₃₁,f, which is the charge on its faces for a stretch in the plane, is up to 1.30 C/m² in size, with the film's normal along (x, y, z) = (0.40, 0.40, 0.83). The harvesting figure e₃₁,f²/ε is up to 4.6 GPa, with the normal along (x, y, z) = (0.40, 0.40, 0.83), where the film's relative permittivity is 41.2.", "In size, the largest longitudinal d is 21.3 pC/N, along [111]. The largest voltage coefficient g of a plate with electrodes on its faces, which is d over the free crystal's permittivity, both along its normal, is 55.5 mV m/N, along [111]. The largest shear coefficient of any cut is 37.0 pC/N in size, with the field along [001], and the shear in the plane normal to the field. The crystal isn't polar, so an equal pressure on all sides gives no polarisation.", "The remaining notes are on the crystal's structure and ground state.", "The ground state's band edges weren't searched for again with spin–orbit coupling, so its gap with that may be too wide.", "Without spin–orbit coupling, a wide gap in r²SCAN of an oxide of Bi is typically within about 10% of the measured edge of absorption."]}, "run_times": {"this_property": ["r²SCAN DFPT Γ-point phonons, permittivity and Born charges with their ground state (33 atoms, 3×3×3 k-mesh, 4×4×4 k-mesh for the field's response in a reduced basis): 30 min on 16 vCPUs (AMD EPYC).", "r²SCAN single point with Berry-phase polarisation, 3 runs (33 atoms, 3×3×3 k-mesh): 66 s to 2.4 min each on 4 vCPUs (AMD EPYC), summing to 5.7 min.", "Together these used 8.4 vCPU-hours."]}}